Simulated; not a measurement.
{"formula": "ScPtIn", "space_group": "P-62m", "property": "electric field gradients and quadrupole couplings", "method": {"name": "r²SCAN", "program": "dft", "known_error": "In our tests on 74 crystals, 83 quadrupole couplings of various elements lay typically 10% from the measured ones, and within 25% four times in five, though small ones can be far off."}, "notes": ["The gradients are for atoms at rest. Vzz is the tensor's principal value of largest size. A coupling is the size of eQVzz/h, for the isotope's tabulated quadrupole moment Q (Stone, IAEA, INDC(NDS)-0833, 2021). A site's number counts its element's sites in the structure's order.", "Spin–orbit coupling is left out, which can move the gradients at and beside Pt and In. In our tests it moved some heavy elements' by next to nothing, and Bi's in Bi₂Se₃ by over half."], "caution": "Some of these results are doubtful; see the notes after them.", "structure": {"cell": {"a": 7.562, "c": 3.527}, "sites": [["Sc", "3f", 0.3994, 0, 0], ["Pt", "1a", 0, 0, 0], ["Pt", "2d", "1/3", "2/3", 0.5], ["In", "3g", 0.7274, 0, 0.5]], "relaxed_in": "r²SCAN", "starting_structure": "a calculated one from the Materials Project"}, "values": {"sites": {"Sc": {"Vzz_1e21_V_per_m2": 1.69, "asymmetry": 0.21, "isotope": "45Sc", "quadrupole_coupling_size_MHz": 9.0, "highest_NQR_line_MHz": 1.92}, "Pt1": {"Vzz_1e21_V_per_m2": null}, "Pt2": {"Vzz_1e21_V_per_m2": null}, "In": {"Vzz_1e21_V_per_m2": 7.86, "asymmetry": 0.32, "Vzz_axis": "along c", "isotope": "115In", "quadrupole_coupling_size_MHz": 147, "highest_NQR_line_MHz": 24.3}}}, "ground_state": {"method": "r²SCAN", "program": "dft", "energy_above_hull_meV_per_atom": 0, "magnetic_order": "none"}, "notes_on_the_results": {"notes": ["In 10²¹ V/m², Vzz comes out as +16.6 (asymmetry 0.00) at Pt1 and +36.5 (asymmetry 0.00) at Pt2. That isn't given as a value, since it's what is left of large parts that cancel, on which our codes have disagreed.", "By Löwdin's projections, In's p orbital along the axis of Vzz holds 0.78 electrons, and the two across it 0.89 each on average. These counts move charge from anions to cations, so they compare only between sites with like neighbours, and to about 0.03 electron. So small an imbalance says little about the gradient.", "At Sc, a coarser mesh of k-points may change the gradient by up to a quarter, or by 0.04 × 10²¹ V/m² where it is small.", "The remaining notes are on the crystal's structure and ground state.", "Learned potentials relaxed some other structures of this formula and put them higher, and DFT didn't calculate them, so one may still be lower."]}, "run_times": {"this_property": ["r²SCAN single point with electric field gradients (9 atoms, 2,783 k-points): 10 s on 16 vCPUs (AMD EPYC).", "r²SCAN single point with electric field gradients (9 atoms, 1,458 k-points): 26 s on 4 vCPUs (AMD EPYC).", "r²SCAN single point (9 atoms, 686 k-points): 21 s on 4 vCPUs (AMD EPYC).", "Together these used 5.8 vCPU-minutes."]}}